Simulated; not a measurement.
{"formula": "La4Rh2Ag5", "space_group": "P2/m", "property": "optical response and colour of a metal", "method": {"name": "r²SCAN", "program": "dft", "known_error": "In our tests on 21 metals, its reflectance near 633 nm missed the measured one by 4 percentage points in the median, but by 19 to 28 in copper, TiN and AuAl₂, and in an earlier test by 38 in VN."}, "notes": ["The spectrum is that of independent particles, without local fields or spin–orbit coupling. The free electrons' damping isn't calculated, but taken as 0.1 eV. The transitions between bands are smeared by 0.1 eV, and their lifetimes, which would smooth peaks and dips, are left out.", "A reflectance is a flat surface's at normal incidence, and the colour is that of its mirror reflection in daylight. They and ε are means over polarisations. The film is free-standing and has that mean ε, and the sunlight is AM1.5G. The sphere is far smaller than the wavelength, and a value for a range is a mean over photon energy.", "r²SCAN puts the filled d bands of Ag too high, so any transitions from them begin too low, in a true metal by some tenths of an eV. r²SCAN misplaces the f levels of La, so the transitions from or to them are unreliable.", "The lowest plasmon is taken as the first energy at which ε₁ rises through zero with an ε₂ under 2, or under 5 if that zero is sharp. The strongest peak of energy loss can lie far higher. Over 8 eV ε₁ often grazes zero, so the plasmon can be many eV wide, and another zero could have counted. Its energy hasn't been tested against measurement."], "values": {"unscreened_plasma_energy_of_free_electrons_eV": 2.56, "least_unscreened_plasma_energy_over_polarisations_eV": 2.2, "polarisation_of_plasmon_and_onset": "in the direction in which the crystal conducts best", "lowest_plasmon_eV": 10.78, "interband_onset_eV": null, "reflectance_percent": {"450 nm": 47, "550 nm": 51, "633 nm": 55, "650 nm": 56}, "permittivity_at_633_nm": {"ε1": -3.9, "ε2": 16}, "interband_ε2": {"0.5 eV": 79, "0.75 eV": 48, "1 eV": 39, "1.25 eV": 27, "1.5 eV": 21, "2 eV": 15, "3 eV": 10, "5 eV": 5.8}, "plasmonic_quality_−ε1/ε2_at_633_nm": 0.25, "colour_CIELAB": {"L*": 77, "a*": 2, "b*": 5, "C*": 5}, "sunlight_absorbed_by_an_opaque_piece_percent": 42, "daylight_through_a_10_nm_film_percent": 31, "width_of_hyperbolic_range_eV": 0.0, "absorption_of_a_small_sphere_in_water_um2_per_um3": {"400 to 700 nm": 21, "700 to 1350 nm": 5.9}, "mean_interband_ε2_from_800_to_2500_nm": 40}, "structure": {"cell": {"a": 7.531, "b": 3.908, "c": 9.196, "beta": 94.53}, "sites": [["La", "2m", 0.2713, 0, 0.5665], ["La", "2m", 0.3122, 0, 0.1453], ["Rh", "2n", 0.4277, 0.5, 0.3476], ["Ag", "1b", 0, 0.5, 0], ["Ag", "2n", 0.0427, 0.5, 0.3197], ["Ag", "2n", 0.3097, 0.5, 0.8549]], "relaxed_in": "r²SCAN", "starting_structure": "a calculated one from the Alexandria database"}, "ground_state": {"method": "r²SCAN", "program": "dft", "energy_above_hull_meV_per_atom": 48, "magnetic_order": "none"}, "notes_on_the_results": {"notes": ["The free electrons' plasma energy is 2.56 eV (2.8 along b, 2.6 at 29° from c and 2.2 at 34° from a). The plasmon is given for light polarised in the direction in which the crystal conducts best. That polarisation's ε₁ first rises through zero at 1.73 eV, but with an ε₂ of 17 that is too damped to count as a plasmon. The lowest zero that is sharp, or has little loss, is the plasmon at 10.78 eV.", "For light polarised in the direction in which the crystal conducts best, the ε₂ of the transitions between bands is already over 1 at 0.3 eV, the lowest energy that is looked at, so no onset is given. A clear window, in which it stays under 1 just above the plasmon, is looked for only where the plasmon lies under 5 eV.", "At 633 nm, by axis, ε is −8.3 + 16i at 9° from c, −3.4 + 15i nearly perpendicular to the bc plane and 0.03 + 15i along b. Depending on the polarisation, the reflectance runs from 49 to 61%, a contrast of 12 points.", "The absorption of a small sphere of it in water has no strong, clear peak between 0.5 and 5 eV, but rises to 82 μm² per μm³ by 5 eV. The sphere's plasmon needs ε₁ near −3.5 and a small ε₂.", "From 1.95 eV to 3.13 eV, ε₁ is negative for one polarisation and positive for another, and that is the widest of several such stretches. But to count as hyperbolic it has to be larger in size than ε₂ in both, and no such range is 0.05 eV wide. Within that stretch it comes nearest at 2.40 eV, where ε is −4.8 + 13i at 25° from c and 1.5 + 14i along b."]}, "run_times": {"this_property": ["r²SCAN single point with independent-particle optics (11 atoms, 240 k-points, 120-point k-mesh for the optics, 222 bands, k·p interpolation between the k-points): 73 s on 16 vCPUs (AMD EPYC)."]}}